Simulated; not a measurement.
{"film": "amorphous In–Ga–Zn oxide (In:Ga:Zn = 1:2:1)", "defect": "an oxygen vacancy", "method": "Plane-wave PAW DFT in VASP 6.6.1, with the potentials In_d, Ga_d_GW, Zn, O and H, at 450 eV, in a periodic amorphous cell of about 72 metal atoms, made self-consistent at the one k-point (¼, ¼, ¼). Each run begins with a rough one in PBEsol, which in a charged cell gives a BRMIX warning, as it starts from neutral atoms. Every run is a single point at a structure that r²SCAN relaxed in our DFT code, in a cell that a learned potential had quenched. A defect's structure is a minimum from a search about one site. It needn't be the lowest there, nor its charge the stable one. The cell has one defect for about 100 O, and a uniform background cancels any charge. Its O are matched to the perfect film's by the least movement, which also names any vacant site, and a distance from the defect is from the nearest of that site and its H. r²SCAN and LAK are meta-GGAs, and HSE06 is a screened hybrid. A hyperfine coupling, as ESR or ENDOR sees it, is between the cell's one unpaired electron and a nucleus, with the atoms at rest, scalar relativity and no spin–orbit coupling. It has an isotropic (Fermi contact) part and a dipolar one, and its principal values include both. The core's polarisation is included for O, and left out for the metals. The nuclear g-factors are 5.586 for ¹H, −0.758 for ¹⁷O, 1.231 for ¹¹⁵In, 1.344 for ⁶⁹Ga and 0.350 for ⁶⁷Zn, from PySCF's table. An atom's spin is that within its own sphere, so the atoms' spins add up to less than one, and H's small sphere holds only about 37% of a neutral H atom's. The spread is the share of the atoms over which the spin lies, by the participation ratio of their spins' sizes. The pattern's standard deviation is that in field of all the ESR lines together, resolved splittings included, from the couplings of all the cell's In, Ga and H, taken as those isotopes, over all directions, at a g of 2 and in a much greater field. It isn't one line's width, and where one nucleus gives most of it, ESR may see separate lines. In, Ga and Zn count as bonded to O within 2.65, 2.35 and 2.5 Å, and to H within 2.45, 2.2 and 2.25, and H to O within 1.3.", "film's_making": "The film is modelled by 8 cubic, periodic and stoichiometric cells of 171 atoms, with no surface and no hydrogen of their own. A learned potential cooled each from a melt, at 10 K/ps from 1,900 to 700 K, at no pressure. r²SCAN relaxed the cells to zero pressure, though a cube keeps a shear stress of about 1 GPa, and aged them: it put a vacancy (neutral, and +2) or a proton at each O, or a hydride beside each metal atom, relaxed, undid that and relaxed again, and kept any form that was over 0.04 eV lower with no O–O or metal–metal bond. A wider search can still find lower ones. A sputtered or ALD film isn't made so, and its structure may differ.", "known_errors": "Such a form is almost never the stable one, and many sites have none. Of about 2,100, 99% lay over the mean of the two neighbouring charges in HSE06, and a neutral H atom by 1.7 to 3.2 eV. In eight small radicals in r²SCAN, each element's largest principal values were on average within 3% of those of PySCF with all electrons. In another, whose spin lies in a p orbital of O, r²SCAN's isotropic part there was 50% too large, and HSE06's 4%. At a Zn with spin in its d shell, the core's term that is left out can exceed the isotropic coupling. In six defects' cells in r²SCAN, four k-points moved the largest isotropic coupling by at most 3%, though in three the gap closed, so a larger cell, which wasn't tried, might not hold the electron so. LAK's and HSE06's values are at r²SCAN's structure, and would differ at their own. No second code has repeated a film.", "lab_check": "Against the largest principal values at ten nuclei, of interstitial Zn in ZnSe, H in CaF₂, muonium in MgO and the radicals ZnH, GaO and InO, HSE06's median miss was 5%, with eight within 30%, which passes our bars of 15% and three quarters. r²SCAN's was 5%, and LAK's 6%. But the only Ga and In among them, in GaO and InO, were 46 and 68% too small in HSE06, 30 and 44% in r²SCAN, and 10 and 12% in LAK. We found no measured coupling of a vacancy, or in a film.", "series": "Hyperfine couplings: oxygen vacancies in amorphous In–Ga–Zn oxide (In:Ga:Zn = 1:2:1)", "cell": {"name": "cell 5, site 163", "atoms_with_no_defect": "In18 Ga36 Zn18 O99", "side_Å": 13.03, "film's_density_g/cm³": 5.66}, "charge": "+1", "metals_about_the_vacant_site_in_the_perfect_film": "InGaZn", "atoms_within_4_Å_of_the_defect_or_described_below,_by_their_numbers_in_this_cell,_xyz_in_Å": "the vacant site: 0.00 0.00 0.00; Ga 42: -1.67 -0.85 0.34; Zn 59: 0.23 2.33 0.16; O 156: 1.73 1.52 -0.72; In 12: 1.90 -0.37 -1.66; O 113: -2.04 -0.37 -1.48; O 114: -1.53 -2.64 0.64; O 111: 0.47 -1.04 -3.02; Ga 25: -1.05 0.02 -3.06; Zn 61: 2.22 -2.09 1.10; O 122: -2.74 -0.16 1.72; O 140: -0.59 2.72 1.81; O 100: 3.13 -0.26 1.11; O 145: 2.48 -2.21 -0.93; Ga 26: 3.34 1.44 0.48; O 141: -0.50 1.80 -3.16; O 86: -0.76 3.57 -1.05; Zn 62: 0.57 -0.54 3.86; O 155: 1.30 1.22 3.52; Zn 57: -0.77 -3.14 2.35; Ga 38: -3.05 -3.79 0.79", "about_this_form": ["The perfect film here is a lower form of the cell, to which the search for this defect led."], "electrons": "one more than O²⁻, OH⁻, H⁻ and H₂ need", "spin's_spread": {"r²SCAN": 0.037, "LAK": 0.039, "HSE06": 0.031}, "atom_with_the_most_spin_in_its_sphere": {"r²SCAN": "Ga 42", "LAK": "Ga 42", "HSE06": "Ga 42"}, "nuclei,_which_are_any_H_and_the_atoms_with_the_most_spin_or_contact_density": [{"nucleus": "⁶⁹Ga of atom 42", "neighbours": "O at 1.82, 1.88 and 1.92 Å; nearest metal Zn at 3.17 Å", "from_the_defect_Å": 1.9, "in_the_perfect_film": "O at 1.82, 1.84, 1.90 and 1.93 Å; nearest metal Zn at 3.22 Å", "moved_from_there_Å": 0.14, "spin_in_s,_p_and_d": {"r²SCAN": "0.105 0.085 0.008", "LAK": "0.105 0.081 0.006", "HSE06": "0.108 0.086 0.010"}, "isotropic_coupling_MHz": {"r²SCAN": 2064, "LAK": 2091, "HSE06": 2090}, "principal_values_MHz": {"r²SCAN": [2007, 2008, 2176], "LAK": [2031, 2031, 2210], "HSE06": [2032, 2033, 2207]}}, {"nucleus": "¹⁷O of atom 113", "neighbours_(and_how_many_O_each_metal_has)": "Ga at 1.90 Å (4 O), Ga at 1.90 Å (4 O), Ga at 1.92 Å (3 O)", "from_the_defect_Å": 2.55, "in_the_perfect_film": "Ga at 1.87 Å (4 O), Ga at 1.89 Å (4 O), Ga at 1.93 Å (4 O)", "moved_from_there_Å": 0.23, "spin_in_s,_p_and_d": {"r²SCAN": "0.011 0.048 0.000", "LAK": "0.011 0.054 0.000", "HSE06": "0.012 0.046 0.000"}, "isotropic_coupling_MHz": {"r²SCAN": -103, "LAK": -103, "HSE06": -106}, "principal_values_MHz": {"r²SCAN": [-93, -93, -122], "LAK": [-93, -94, -123], "HSE06": [-96, -96, -125]}}, {"nucleus": "¹⁷O of atom 114", "neighbours_(and_how_many_O_each_metal_has)": "Ga at 1.82 Å (3 O), Ga at 1.91 Å (5 O), Zn at 1.94 Å (4 O)", "from_the_defect_Å": 3.12, "in_the_perfect_film": "Ga at 1.82 Å (4 O), Ga at 1.89 Å (5 O), Zn at 1.94 Å (4 O)", "moved_from_there_Å": 0.03, "spin_in_s,_p_and_d": {"r²SCAN": "0.007 0.039 0.000", "LAK": "0.007 0.043 0.000", "HSE06": "0.008 0.038 0.000"}, "isotropic_coupling_MHz": {"r²SCAN": -65.9, "LAK": -67.3, "HSE06": -66.1}, "principal_values_MHz": {"r²SCAN": [-57.7, -58.0, -82.1], "LAK": [-59.2, -59.3, -83.3], "HSE06": [-57.8, -58.2, -82.4]}}, {"nucleus": "¹¹⁵In of atom 12", "neighbours": "O at 2.03, 2.06, 2.08 and 2.12 Å; nearest metal Zn at 3.11 Å", "from_the_defect_Å": 2.55, "in_the_perfect_film": "O at 2.09, 2.11, 2.13, 2.18 and 2.19 Å; nearest metal Zn at 3.12 Å", "moved_from_there_Å": 0.38, "spin_in_s,_p_and_d": {"r²SCAN": "0.009 0.003 0.001", "LAK": "0.007 0.001 0.002", "HSE06": "0.008 0.003 0.002"}, "isotropic_coupling_MHz": {"r²SCAN": 269, "LAK": 205, "HSE06": 241}, "principal_values_MHz": {"r²SCAN": [263, 264, 279], "LAK": [200, 201, 215], "HSE06": [235, 235, 252]}}, {"nucleus": "⁶⁷Zn of atom 59", "neighbours": "O at 1.88, 1.92 and 2.00 Å; nearest metal Ga at 3.10 Å", "from_the_defect_Å": 2.35, "in_the_perfect_film": "O at 1.93, 1.99, 2.01 and 2.08 Å; nearest metal In at 3.16 Å", "moved_from_there_Å": 0.36, "spin_in_s,_p_and_d": {"r²SCAN": "0.003 0.003 0.005", "LAK": "0.001 0.002 0.007", "HSE06": "0.003 0.003 0.004"}, "isotropic_coupling_MHz": {"r²SCAN": 12.6, "LAK": 6.6, "HSE06": 13.5}, "principal_values_MHz": {"r²SCAN": [10.8, 12.2, 14.9], "LAK": [4.5, 6.1, 9.1], "HSE06": [11.8, 13.0, 15.8]}}, {"nucleus": "⁶⁹Ga of atom 38", "neighbours": "O at 1.89, 1.91, 1.91, 1.93 and 2.08 Å; nearest metal Ga at 2.81 Å", "from_the_defect_Å": 4.93, "in_the_perfect_film": "O at 1.89, 1.89, 1.91, 1.94 and 2.09 Å; nearest metal Ga at 2.81 Å", "moved_from_there_Å": 0.03, "spin_in_s,_p_and_d": {"r²SCAN": "0.005 0.004 0.001", "LAK": "0.005 0.004 0.001", "HSE06": "0.004 0.004 0.001"}, "isotropic_coupling_MHz": {"r²SCAN": 95, "LAK": 89, "HSE06": 84}, "principal_values_MHz": {"r²SCAN": [92, 92, 101], "LAK": [86, 86, 96], "HSE06": [81, 81, 90]}}], "ESR_pattern's_standard_deviation_mT": {"whole": {"r²SCAN": 87.5, "LAK": 86.5, "HSE06": 87.5}, "without_the_nucleus_that_adds_most": {"r²SCAN": 29.2, "LAK": 22.5, "HSE06": 26.0}}, "run_times": ["r²SCAN single point with spin, and hyperfine couplings, in VASP (170 atoms): 2,841 s on 16 vCPUs (AMD EPYC).", "LAK single point with spin, and hyperfine couplings, in VASP (170 atoms): 1,311 s on 16 vCPUs (Intel Xeon).", "HSE06 single point with spin, and hyperfine couplings, in VASP (170 atoms): 3,729 s on 32 vCPUs (AMD EPYC)."]}